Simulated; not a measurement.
{"material": "amorphous SiO₂/largely crystalline HfO₂ with an oxide layer of 75% Lu and 25% Sr", "family": "dipole layers between amorphous silica and largely crystalline hafnia", "design": {"dopant": "Lu", "codopant": "Sr", "share": 25}, "added_cations_1e14_per_cm2": {"Lu": 5.44, "Sr": 1.81}, "method": "Learned potentials made this structure. NEP89 quenched the two films, and PET-MAD relaxed them, and then, with every mass set to 25 u, melted the middle of the stack at 5000 K, held it at 3200 K for 4.5 ps, cooled it to 1400 K in 9 ps and then to 100 K, and relaxed it. r²SCAN at 500 eV (PAW, Γ point, dipole correction) then relaxed it for up to 12 steps, towards 0.12 eV/Å. Atoms tagged 0 stayed where the potentials put them, and those tagged 2 moved as one body. The undoped stacks' and crystalline oxides' values were calculated beforehand in the DFT code, with the same PAW files. A threshold shift is the vacuum step of a blank, which is the same stack with a layer of HfO₂, less this stack's.", "check_against_measurements": "This method missed its check: for six elements, differences between mean shifts were 0.32 V off, where 0.25 was allowed and predicting no change gives 0.44. That supports a large change's direction, and not its size. The other quantities are unchecked. No measured shift was compared for Lu. Measured with Sr alone, in other stacks: the most negative of five caps of unknown dose (Kirsch et al., Applied Physics Letters, 2008), whose shifts were 0.25 to 0.6 V in size (Sivasubramani et al., VLSI Symposium 2007).", "limits": "There is no silicon channel, gate metal or fixed charge, and the layer was put at the interface by hand. The potentials have no explicit long-range electrostatics. PET-MAD's energies favour large dipoles more than r²SCAN's do, so it probably exaggerates differences between layers. The slab's free faces can set its gap. The melt's height is fixed by an assumed volume for each oxide, which the added thickness mostly repeats.", "note": "This is one small glass. Its step scatters from glass to glass by 0.6 to 1.2 V, depending on the layer, so only the mean of many is a prediction. A state's shares are as the DFT code divides it among the atoms, and another division would give other shares.", "zero_of_the_shifts": "The blank only adds HfO₂ to HfO₂, which should shift nothing, yet its vacuum step lies 0.26 ± 0.05 V from that of the stack with no layer, for an unknown cause. So the zero of these shifts is unsure by about that much, and those from the blank were mostly more negative than the measured ones.", "threshold_shift_of_all_cells_V": {"mean": -0.418, "standard_error": 0.079, "cells": 126, "mean_from_the_stack_with_no_layer": -0.154}, "r2SCAN": {"vacuum_step_hafnia_less_silica_eV": -1.524, "slab_gap_eV": 3.774, "highest_filled_state_shares": {"Si": 0.0, "O": 0.91, "Hf": 0.01, "Lu": 0.07, "Sr": 0.0}, "lowest_empty_state_shares": {"Si": 0.0, "O": 0.49, "Hf": 0.5, "Lu": 0.0, "Sr": 0.0}, "threshold_shift_V": 0.257, "largest_force_left_eV_per_angstrom": 0.064, "dopants": {"Lu": {"effective_coordination_number": 5.13, "oxygen_bond_angstrom": 2.188, "share_of_its_oxygens_on_Si": 0.46, "share_of_its_oxygens_on_Hf": 0.54}, "Sr": {"effective_coordination_number": 5.8, "oxygen_bond_angstrom": 2.604, "share_of_its_oxygens_on_Si": 0.33, "share_of_its_oxygens_on_Hf": 0.67}}, "Si_O_Si_bridges": 43, "oxygens_on_one_Si": 10, "O_O_bonds": 0}, "structure_from_the_learned_potentials": {"cell_angstrom": [10.5, 10.5, 29.0], "elements": "Si O Si O O O O O O Si O O Si O O O Si O O O Si O O O Si O O O O O Si O Si Si Si Si Si Si O O O O O Si Si O O O Si O O Si O Si Si O O Si O Si O O O O Si O O O O O Si O O O O Hf O O O O Hf O O Hf O Hf Hf O O O O O Hf O Hf O Hf O Hf Hf Hf O Hf O Hf O Hf O Hf O O Hf O O Hf O Hf O O O O O O Hf Hf Hf Hf O O O O Hf O O O O O O O O O Hf O O Lu O Lu O O O Lu Lu Sr O O O O Lu Lu O O O Sr", "tags": "1101011001111011100000001111101011110001110010010010100110011011100100011222211212221212111121121112121222112221121122111211122112222222111122121111111111111111111", "positions_angstrom": [[8.345, 5.309, 11.251], [7.761, 1.972, 14.453], [9.562, 9.841, 6.476], [0.357, 7.486, 11.84], [8.583, 8.67, 5.868], [1.968, 4.68, 12.329], [2.195, 1.191, 12.665], [3.155, 3.699, 8.031], [9.185, 4.072, 5.771], [3.258, 5.26, 11.519], [2.709, 0.137, 10.126], [0.48, 10.042, 11.34], [7.91, 7.952, 9.646], [2.905, 9.26, 7.764], [4.064, 8.443, 10.134], [6.104, 2.85, 10.202], [2.823, 9.186, 9.354], [1.441, 1.63, 7.467], [7.373, 2.01, 5.951], [2.531, 6.176, 7.481], [7.741, 3.559, 6.402], [5.068, 5.57, 7.761], [2.299, 7.861, 5.54], [6.284, 1.317, 8.222], [2.02, 0.012, 11.611], [0.898, 2.859, 9.684], [9.452, 8.402, 9.727], [5.729, 2.312, 12.866], [7.093, 0.169, 12.545], [8.574, 0.166, 7.493], [6.887, 9.126, 12.164], [7.752, 3.458, 8.058], [3.984, 8.238, 11.757], [7.228, 2.363, 9.141], [5.835, 3.405, 11.687], [6.574, 1.168, 13.71], [7.122, 0.737, 6.966], [2.515, 6.272, 5.863], [0.587, 4.054, 7.486], [2.856, 9.264, 12.368], [7.149, 4.349, 11.982], [3.278, 5.467, 9.896], [2.121, 0.061, 5.563], [1.067, 1.28, 5.898], [8.201, 7.853, 14.615], [4.037, 5.784, 5.386], [10.129, 0.573, 5.563], [1.507, 8.321, 9.665], [3.575, 5.255, 8.315], [0.416, 9.106, 6.988], [4.497, 4.261, 11.802], [7.108, 8.424, 6.567], [9.305, 4.451, 10.282], [5.492, 5.781, 6.2], [1.964, 9.177, 6.438], [7.093, 8.988, 10.576], [3.564, 6.731, 12.153], [1.657, 3.068, 8.203], [7.347, 8.009, 8.126], [9.916, 2.932, 10.456], [7.706, 6.484, 10.347], [6.373, 9.893, 6.407], [1.642, 6.049, 15.201], [10.109, 2.693, 12.05], [0.261, 8.534, 10.679], [0.985, 2.749, 5.189], [1.237, 5.369, 5.315], [8.647, 1.988, 9.898], [6.233, 7.219, 5.934], [6.572, 4.59, 5.874], [0.334, 4.105, 5.886], [7.92, 8.259, 13.061], [9.87, 8.749, 19.08], [2.41, 8.305, 21.991], [0.647, 3.371, 23.806], [4.159, 7.191, 22.278], [5.904, 5.784, 21.792], [0.109, 1.752, 19.95], [4.764, 2.24, 19.972], [7.663, 0.564, 23.743], [4.048, 0.974, 18.622], [4.155, 3.375, 23.804], [0.653, 0.562, 23.749], [4.153, 1.94, 22.279], [9.613, 7.145, 14.898], [0.659, 7.188, 22.284], [9.527, 3.491, 19.619], [7.651, 3.374, 23.802], [8.059, 4.943, 19.527], [1.394, 1.791, 15.621], [2.161, 10.469, 18.5], [2.524, 2.522, 18.309], [9.401, 4.524, 23.379], [8.203, 9.161, 15.626], [6.053, 8.775, 19.465], [2.397, 0.528, 21.794], [9.314, 0.03, 19.621], [2.139, 5.11, 17.614], [6.14, 3.983, 19.971], [2.401, 4.523, 23.379], [0.916, 1.627, 17.521], [5.903, 3.056, 21.984], [2.512, 8.887, 19.793], [4.151, 5.815, 23.745], [0.649, 1.938, 22.277], [4.165, 8.623, 23.806], [9.425, 6.711, 19.578], [0.927, 7.323, 20.261], [5.904, 4.525, 23.373], [7.658, 8.624, 23.804], [5.909, 8.308, 21.982], [2.751, 7.231, 16.297], [0.36, 4.969, 19.705], [9.402, 5.784, 21.798], [2.346, 5.836, 19.562], [4.641, 2.108, 17.018], [9.412, 9.776, 23.375], [9.412, 8.306, 21.991], [4.088, 4.726, 19.492], [2.461, 7.564, 18.287], [7.676, 2.479, 20.092], [0.664, 8.621, 23.811], [4.276, 9.783, 19.958], [3.901, 3.922, 17.618], [6.426, 5.804, 16.719], [7.654, 1.94, 22.273], [5.912, 9.773, 23.374], [7.61, 7.458, 20.2], [10.392, 4.185, 14.55], [5.906, 0.531, 21.792], [7.65, 5.816, 23.751], [7.659, 7.191, 22.278], [4.156, 0.564, 23.747], [2.4, 3.052, 21.994], [9.407, 0.531, 21.788], [2.395, 5.78, 21.796], [1.435, 8.753, 16.013], [6.043, 4.097, 17.986], [3.886, 7.292, 20.228], [6.236, 7.558, 17.815], [0.653, 5.813, 23.756], [2.41, 9.773, 23.379], [5.52, 10.181, 17.827], [9.401, 3.058, 21.986], [1.182, 2.888, 13.413], [9.725, 0.402, 17.656], [5.975, 9.085, 16.075], [7.721, 4.524, 15.881], [9.041, 5.617, 12.655], [9.655, 6.609, 17.61], [8.393, 3.959, 13.989], [10.01, 8.708, 16.828], [7.107, 2.015, 16.843], [4.501, 5.509, 16.364], [4.103, 8.396, 15.512], [5.682, 0.38, 14.804], [10.026, 3.201, 17.669], [0.486, 6.2, 13.4], [0.161, 5.043, 16.522], [6.859, 7.073, 15.157], [7.441, 10.15, 19.575], [5.375, 8.615, 12.481], [2.965, 10.453, 14.8]]}, "structure_after_r2SCAN": {"cell_angstrom": [10.5, 10.5, 29.0], "elements": "Si O Si O O O O O O Si O O Si O O O Si O O O Si O O O Si O O O O O Si O Si Si Si Si Si Si O O O O O Si Si O O O Si O O Si O Si Si O O Si O Si O O O O Si O O O O O Si O O O O Hf O O O O Hf O O Hf O Hf Hf O O O O O Hf O Hf O Hf O Hf Hf Hf O Hf O Hf O Hf O Hf O O Hf O O Hf O Hf O O O O O O Hf Hf Hf Hf O O O O Hf O O O O O O O O O Hf O O Lu O Lu O O O Lu Lu Sr O O O O Lu Lu O O O Sr", "tags": "1101011001111011100000001111101011110001110010010010100110011011100100011222211212221212111121121112121222112221121122111211122112222222111122121111111111111111111", "positions_angstrom": [[8.452, 5.429, 11.15], [7.851, 2.131, 14.358], [9.562, 9.841, 6.476], [0.316, 7.768, 11.824], [8.583, 8.67, 5.868], [2.064, 4.804, 12.235], [2.339, 1.383, 12.509], [3.155, 3.699, 8.031], [9.185, 4.072, 5.771], [3.354, 5.418, 11.48], [2.827, 0.246, 10.018], [0.566, 10.28, 11.216], [7.97, 8.097, 9.606], [2.905, 9.26, 7.764], [4.152, 8.523, 10.086], [6.093, 2.918, 10.172], [2.894, 9.252, 9.339], [1.441, 1.63, 7.467], [7.373, 2.01, 5.951], [2.531, 6.176, 7.481], [7.741, 3.559, 6.402], [5.068, 5.57, 7.761], [2.299, 7.861, 5.54], [6.284, 1.317, 8.222], [2.122, 0.185, 11.493], [0.905, 2.861, 9.684], [9.496, 8.613, 9.645], [5.771, 2.535, 12.845], [7.105, 0.4, 12.391], [8.574, 0.166, 7.493], [6.956, 9.342, 12.038], [7.752, 3.458, 8.058], [4.075, 8.386, 11.712], [7.222, 2.376, 9.144], [5.916, 3.572, 11.63], [6.642, 1.37, 13.609], [7.122, 0.737, 6.966], [2.515, 6.272, 5.863], [0.587, 4.054, 7.486], [2.945, 9.438, 12.277], [7.268, 4.463, 11.867], [3.302, 5.555, 9.868], [2.121, 0.061, 5.563], [1.067, 1.28, 5.898], [8.441, 8.14, 14.393], [4.037, 5.784, 5.386], [10.129, 0.573, 5.563], [1.57, 8.422, 9.694], [3.575, 5.255, 8.315], [0.416, 9.106, 6.988], [4.644, 4.51, 11.77], [7.108, 8.424, 6.567], [9.375, 4.529, 10.182], [5.492, 5.781, 6.2], [1.964, 9.177, 6.438], [7.117, 9.168, 10.453], [3.587, 6.9, 12.12], [1.657, 3.068, 8.203], [7.347, 8.009, 8.126], [9.925, 2.997, 10.447], [7.809, 6.633, 10.308], [6.373, 9.893, 6.407], [1.88, 6.294, 14.969], [10.121, 2.847, 12.056], [0.288, 8.759, 10.619], [0.985, 2.749, 5.189], [1.237, 5.369, 5.315], [8.64, 2.047, 9.932], [6.233, 7.219, 5.934], [6.572, 4.59, 5.874], [0.334, 4.105, 5.886], [8.095, 8.534, 12.854], [10.202, 9.148, 18.829], [2.785, 8.782, 21.735], [1.022, 3.848, 23.55], [4.534, 7.668, 22.022], [6.28, 6.262, 21.536], [0.464, 2.174, 19.682], [5.098, 2.672, 19.726], [8.038, 1.042, 23.487], [4.374, 1.37, 18.406], [4.53, 3.852, 23.549], [1.029, 1.04, 23.493], [4.528, 2.417, 22.024], [9.846, 7.426, 14.697], [1.034, 7.665, 22.029], [9.87, 3.915, 19.388], [8.026, 3.851, 23.546], [8.396, 5.374, 19.293], [1.661, 2.066, 15.429], [2.476, 10.849, 18.243], [2.849, 2.902, 18.083], [9.777, 5.001, 23.124], [8.436, 9.466, 15.381], [6.363, 9.161, 19.228], [2.773, 1.005, 21.539], [9.64, 0.418, 19.393], [2.464, 5.491, 17.39], [6.492, 4.436, 19.743], [2.776, 5.0, 23.124], [1.228, 1.986, 17.345], [6.278, 3.533, 21.729], [2.87, 9.277, 19.522], [4.527, 6.292, 23.49], [1.024, 2.415, 22.022], [4.54, 9.1, 23.55], [9.77, 7.136, 19.346], [1.299, 7.77, 20.008], [6.279, 5.002, 23.118], [8.034, 9.101, 23.548], [6.285, 8.785, 21.727], [3.018, 7.452, 16.071], [0.711, 5.389, 19.479], [9.777, 6.261, 21.543], [2.698, 6.244, 19.314], [4.992, 2.473, 16.817], [9.787, 10.253, 23.12], [9.788, 8.783, 21.735], [4.436, 5.158, 19.272], [2.872, 7.931, 18.047], [8.033, 2.904, 19.859], [1.039, 9.098, 23.556], [4.603, 10.228, 19.739], [4.238, 4.281, 17.416], [6.744, 6.117, 16.512], [8.03, 2.417, 22.018], [6.287, 10.25, 23.119], [7.977, 7.904, 19.962], [10.572, 4.394, 14.428], [6.282, 1.008, 21.536], [8.025, 6.294, 23.496], [8.034, 7.668, 22.023], [4.531, 1.042, 23.492], [2.775, 3.529, 21.738], [9.783, 1.008, 21.532], [2.77, 6.257, 21.54], [1.69, 8.98, 15.808], [6.369, 4.446, 17.783], [4.295, 7.745, 19.98], [6.549, 7.868, 17.629], [1.028, 6.29, 23.501], [2.786, 10.251, 23.124], [5.848, 10.517, 17.613], [9.776, 3.535, 21.73], [1.321, 3.035, 13.342], [10.005, 0.793, 17.426], [6.21, 9.332, 15.884], [8.033, 4.812, 15.716], [9.174, 5.753, 12.533], [9.93, 7.003, 17.386], [8.592, 4.081, 13.835], [10.268, 9.069, 16.574], [7.457, 2.275, 16.787], [4.82, 5.817, 16.138], [4.361, 8.612, 15.297], [5.737, 0.553, 14.647], [10.36, 3.583, 17.46], [0.647, 6.36, 13.222], [0.38, 5.397, 16.305], [7.109, 7.361, 14.949], [7.776, 10.55, 19.346], [5.481, 8.753, 12.41], [3.179, 10.65, 14.632]]}, "run_times": ["melt and quench of 2 cells with the learned potential PET-MAD, 64 runs (163 atoms): 2,035 to 5,457 s each on 4 vCPUs (AMD EPYC, Intel Xeon).", "r²SCAN relaxation, 127 runs (163 atoms): 138 to 1,285 s each on 16 vCPUs (AMD EPYC, Intel Xeon).", "HSE06 single point, 4 runs (163 atoms): 678 to 1,212 s each on 16 vCPUs (Intel Xeon)."]}